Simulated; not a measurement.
{"formula": "NiCoAsO6", "space_group": "P-31c", "property": "phonon spectrum", "method": {"name": "harmonic phonons by finite displacements in r²SCAN+U", "program": "Our DFT code for the forces and phonopy 4.13 for the interpolation, with our own scripts for the force constants and sums", "known_error": "In our tests of r²SCAN, 11 of 136 crystals with a measured structure had an imaginary mode, and in 7 crystals whose lowest mode was at 20i to 73i cm⁻¹, VASP's lay within 9 cm⁻¹ of it."}, "notes": ["The force constants are from frozen waves at 4 distinct wavevectors, on a superlattice that is at least 9 Å across.", "The electrons are smeared by 0.15 eV, which weakens any anomaly that comes from the Fermi surface.", "The zone's boundary is listed only where a wave doubles the cell.", "r²SCAN can invent an imaginary mode in a magnetic metal: in our test it gave a stable ferromagnet (hcp Co) a large one, in two programs.", "The k-points can move a metal's low modes far: in our tests a denser mesh raised one by half in one metal, and made a large imaginary one real in another.", "The dispersion's lines are in the reciprocal axes of the conventional cell, and run from Γ up to the wave that doubles the primitive cell. A point with * is interpolated, which is least sure for the lowest branches, and can make a real mode imaginary. On a superlattice under 10 Å across, a low mode with * can be off by half or more, as one was in our test of HfVGe.", "A negative frequency is an imaginary one.", "The remaining notes are on the crystal's structure and ground state.", "r²SCAN+U can choose the wrong magnetic order, or give one to a crystal that really has none."], "caution": "Some of these results are doubtful; see the notes after them.", "structure": {"cell": {"a": 4.79, "c": 8.529}, "sites": [["Ni", "2b", 0, 0, 0], ["Co", "2c", "1/3", "2/3", 0.25], ["As", "2d", "2/3", "1/3", 0.25], ["O", "12i", 0.0041, 0.3549, 0.6348]], "relaxed_in": "r²SCAN+U (U = 2.4 eV on Ni and 2.3 eV on Co)", "starting_structure": "a calculated one from the Alexandria database"}, "values": {"has_imaginary_modes": true, "most_imaginary_frequency_cm-1": -209, "most_imaginary_at": "Γ", "highest_frequency_cm-1": 710, "optical_frequencies_at_gamma_cm-1": [-209, -209, 140, 140, 168, 196, 196, 205, 207, 225, 225, 225, 233, 258, 258, 312, 312, 337, 337, 351, 351, 352, 356, 385, 393, 393, 427, 427, 432, 432, 446, 518, 518, 545, 559, 559, 572, 572, 584, 589, 589, 608, 616, 630, 638, 672, 672, 698, 708, 708, 709], "frequencies_at_zone_boundary_cm-1": {"M": [-144, 126, 126, 140, 144, 154, 174, 186, 187, 200, 212, 213, 216, 235, 241, 243, 281, 303, 304, 305, 334, 334, 338, 340, 349, 354, 370, 374, 382, 413, 433, 438, 482, 502, 506, 527, 543, 551, 556, 560, 563, 580, 581, 588, 597, 599, 611, 616, 687, 692, 697, 701, 707, 708], "A": [62, 62, 62, 62, 112, 112, 204, 204, 204, 204, 216, 216, 227, 227, 269, 269, 269, 269, 291, 291, 291, 291, 352, 352, 383, 383, 383, 383, 423, 423, 429, 429, 429, 429, 544, 544, 544, 544, 567, 567, 569, 569, 569, 569, 614, 614, 637, 637, 695, 695, 695, 695, 703, 703], "L": [119, 119, 140, 140, 160, 160, 193, 193, 200, 200, 212, 212, 231, 231, 240, 240, 273, 273, 306, 306, 320, 320, 332, 332, 346, 346, 377, 377, 385, 385, 440, 440, 501, 501, 526, 526, 555, 555, 559, 559, 570, 570, 580, 580, 598, 598, 611, 611, 692, 692, 700, 700, 706, 706]}, "dispersion_cm-1": {"(ζ, 0, 0)": {"ζ = 0": [-209, -209, 0, 0, 0, 140, 140, 168, 196, 196, 205, 207, 225, 225, 225, 233, 258, 258, 312, 312, 337, 337, 351, 351, 352, 356, 385, 393, 393, 427, 427, 432, 432, 446, 518, 518, 545, 559, 559, 572, 572, 584, 589, 589, 608, 616, 630, 638, 672, 672, 698, 708, 708, 709], "ζ = 1/4*": [-175, -70, 76, 88, 148, 152, 173, 174, 185, 204, 212, 215, 220, 223, 225, 240, 260, 261, 312, 322, 330, 335, 346, 348, 349, 365, 370, 381, 390, 417, 423, 435, 441, 457, 524, 527, 532, 552, 560, 573, 574, 581, 588, 590, 597, 614, 621, 622, 680, 685, 697, 706, 707, 708], "ζ = 1/2": [-144, 126, 126, 140, 144, 154, 174, 186, 187, 200, 212, 213, 216, 235, 241, 243, 281, 303, 304, 305, 334, 334, 338, 340, 349, 354, 370, 374, 382, 413, 433, 438, 482, 502, 506, 527, 543, 551, 556, 560, 563, 580, 581, 588, 597, 599, 611, 616, 687, 692, 697, 701, 707, 708]}, "(ζ, ζ, 0)": {"ζ = 0": [-209, -209, 0, 0, 0, 140, 140, 168, 196, 196, 205, 207, 225, 225, 225, 233, 258, 258, 312, 312, 337, 337, 351, 351, 352, 356, 385, 393, 393, 427, 427, 432, 432, 446, 518, 518, 545, 559, 559, 572, 572, 584, 589, 589, 608, 616, 630, 638, 672, 672, 698, 708, 708, 709], "ζ = 1/3*": [-112, 137, 137, 148, 152, 170, 170, 179, 179, 195, 202, 210, 210, 242, 242, 278, 284, 284, 302, 302, 328, 328, 332, 351, 351, 364, 379, 379, 390, 393, 428, 437, 514, 514, 516, 519, 519, 545, 551, 551, 567, 575, 575, 597, 597, 609, 609, 611, 685, 696, 696, 702, 702, 709], "ζ = 1/2": [-144, 126, 126, 140, 144, 154, 174, 186, 187, 200, 212, 213, 216, 235, 241, 243, 281, 303, 304, 305, 334, 334, 338, 340, 349, 354, 370, 374, 382, 413, 433, 438, 482, 502, 506, 527, 543, 551, 556, 560, 563, 580, 581, 588, 597, 599, 611, 616, 687, 692, 697, 701, 707, 708]}, "(0, 0, ζ)": {"ζ = 0": [-209, -209, 0, 0, 0, 140, 140, 168, 196, 196, 205, 207, 225, 225, 225, 233, 258, 258, 312, 312, 337, 337, 351, 351, 352, 356, 385, 393, 393, 427, 427, 432, 432, 446, 518, 518, 545, 559, 559, 572, 572, 584, 589, 589, 608, 616, 630, 638, 672, 672, 698, 708, 708, 709], "ζ = 1/4*": [-97, -97, 35, 35, 60, 143, 143, 151, 205, 209, 209, 218, 223, 225, 225, 232, 261, 261, 300, 300, 325, 325, 352, 354, 362, 362, 394, 394, 399, 425, 425, 434, 434, 440, 524, 524, 552, 560, 560, 570, 570, 578, 578, 579, 610, 616, 633, 638, 680, 680, 699, 705, 705, 708], "ζ = 1/2": [62, 62, 62, 62, 112, 112, 204, 204, 204, 204, 216, 216, 227, 227, 269, 269, 269, 269, 291, 291, 291, 291, 352, 352, 383, 383, 383, 383, 423, 423, 429, 429, 429, 429, 544, 544, 544, 544, 567, 567, 569, 569, 569, 569, 614, 614, 637, 637, 695, 695, 695, 695, 703, 703]}}, "density_of_states": {"bin_width_cm-1": 40, "percent_of_modes": [0, 1, 3, 5, 7, 10, 5, 6, 9, 7, 4, 3, 2, 9, 11, 6, 0, 11], "percent_imaginary": 1.2}, "mean_frequency_cm-1": null, "zero_point_energy_meV_per_atom": null, "vibrational_entropy_J_per_K_mol_atoms": null, "isochoric_heat_capacity_J_per_K_mol_atoms": null}, "ground_state": {"method": "r²SCAN+U", "program": "our DFT code", "energy_above_hull_meV_per_atom": 129, "magnetic_order": "ferromagnetic"}, "notes_on_the_results": {"notes": ["The imaginary modes weren't calculated again with more k-points, although too few can make one where the bands are steep.", "There are imaginary modes at 2 of the 4 wavevectors that were calculated. The lowest calculated mode is 209i cm⁻¹ at Γ. It has 52% of its kinetic energy on O and 40% on Co, and moves the atoms mostly perpendicular to c. Co moves furthest. So the crystal, as calculated, would distort at 0 K, unless zero-point motion prevents it. Heat can make such a structure stable, which harmonic phonons can't show.", "The sums over the modes don't count as values, since they need every mode to be real. With every imaginary mode, which is 1.2% of all, taken as a real one of the same size, the sums over the zone give a mean frequency of 401 cm⁻¹, a zero-point energy of 74.5 meV per atom, and at 298 K an entropy of 16.0 and a heat capacity of 18.1 J/(K·mol of atoms). The lowest gap in the spectrum runs from 638 to 672 cm⁻¹.", "It's calculated as a metal, without LO–TO splitting, so if the real crystal has a gap, the top of each band of modes may be too low.", "The forces are those of its calculated ferromagnetic order at 0 K.", "The remaining notes are on the crystal's structure and ground state.", "The Ni and Co ions lie on a symmetry axis and, by a rough count from the net moment, may have their d level partly filled, and no run started from a Jahn–Teller distortion that alternates from ion to ion. So r²SCAN+U could have missed a gap that needs such a distortion, or an order of the orbitals or charges.", "The crystal comes out as a metal with its U, which suits insulators: a U favours moments, and an order of charges or orbitals that would open a gap can be missed."]}, "run_times": {"this_property": ["Our DFT code, r²SCAN+U single point, 48 runs (spin-polarised): from 20 s (18 atoms, 384 k-points) to 10 min (36 atoms, 192 k-points) on 16 vCPUs (Intel Xeon), summing to 4.3 h.", "phonopy, phonon spectrum and thermal properties from given force constants (18 atoms): 3 s on 4 vCPUs (Intel Xeon).", "phonopy, phonon density of states from given force constants (18 atoms): 2 s on 4 vCPUs (Intel Xeon).", "phonopy, phonon dispersion from given force constants (18 atoms): 1 s on 4 vCPUs (Intel Xeon).", "Together these used 69 vCPU-hours."]}}